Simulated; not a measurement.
{"step": "SiH3CH3* → CH3* + SiH3*", "covered_by": "Ta*, 27 in the cell, or 17.7 a nm²", "face": "TaSi₂(10-12)", "about": "Part of a network of reactions for the thermal atomic layer deposition of TaSi2 on itself. The slab was cut from the crystal at rev-vdW-DF2's lattice (a = 4.800, c = 6.586 Å), and is 7.6 Å thick, with its lowest 52% of atoms held and Si outermost. In rev-vdW-DF2 it had the lowest surface energy of 24 endings of 6 low-index faces that aren't polar, each in its smallest cell, at chemical potentials midway between those of the film's equilibria with its two neighbouring solids. In rev-vdW-DF2's tests of this slab with Cl, CO and an adatom, a finer k-mesh than the energies' moved an energy of adsorption by up to 0.009 eV (0.6%), a wider cell (where the site was the same) by 0.01 eV (0.7%), and more held layers by 0.06 eV (3.8%), where the percentages are of those energies' mean size.", "method": "Plane-wave PAW DFT in our DFT code. rev-vdW-DF2 made the structures and vibrations, from starts that learned potentials proposed, and r²SCAN+rVV10, optB88-vdW and RPBE are single points on those structures. optB88-vdW is close kin to rev-vdW-DF2, so their agreement shows little. RPBE has no dispersion, so it binds large fragments too weakly, to the slab and to each other. A star marks what is adsorbed. Energies are electronic, with no zero-point energy unless they say so. PET-MAD ran with D3 dispersion. The slab is Ta27Si60, with its lowest 45 atoms held, in a cell of 1.53 nm² by 27.5 Å, with a dipole correction. Its k-mesh is 2×2 shifted for structures and 3×3 shifted for energies, which are extrapolated from a Gaussian smearing of 0.2 eV. Each energy had a search for lower electronic states. rev-vdW-DF2's also tested for a magnet, and the other methods have spin only where it found one. In a bond or a structure the slab's atoms are marked (s) and the layer's (l), and z is from the slab's highest atom under the layer alone. Atoms count as bonded within 1.22 times the sum of their covalent radii plus 0.1 Å, and hollows of different stacking aren't told apart. Wavenumbers are with the slab held still, so by the reduced mass the stretch of a bond to one of its atoms is too low, by up to about half where that atom is much the lighter. The layer is held still too, so the stretch of a heavy atom's bond to one of its light atoms can be several times too low. The layer serves as the surface. Its atoms stay near their places in the lowest arrangement found in which all touch the slab, and none of the slab's moves by over about 1.8 Å. Each energy is taken against that layer alone. Whatever the equation names is added to the whole layer. Whether such a layer would form, or last at a process's temperature, isn't tested here. Each reactant and product is at its lowest found, in a cell of its own with the whole layer.", "the_layer_alone_in_rev-vdW-DF2": {"copies_by_their_bonds": {"Ta to 1 Si": 9, "Ta to 3 Si and 1 Ta": 4, "Ta to 3 Si and 2 Ta": 3, "Ta to 2 Si and 1 Ta": 3, "Ta to 4 Si and 3 Ta": 3, "Ta to 5 Si and 2 Ta": 3, "Ta to 2 Si": 2}, "contacts_of_bonding_length_between_copies": {"Ta–Ta": 88}, "it_rebuilds_the_face": "It moves atoms of the slab by up to about 1.7 Å."}, "search": "The learned potential PET-MAD began 18 scans and 40 guesses with the bonds half made, and refined the lowest. DFT tried 3 of its lowest paths, and a lower one may exist. Moves between sites are taken to be faster than the step.", "known_errors": ["Against 15 barriers of small molecules on Ru, Rh, Ir and NiAl, derived from measurements (three are those of functionals that match molecular beams, one of them RPBE), the mean absolute error was 0.41 eV (46% of the mean size) in rev-vdW-DF2, 0.50 (55%) in r²SCAN+rVV10, 0.35 (39%) in optB88-vdW and 0.16 (18%) in RPBE. On average rev-vdW-DF2 put the 7 from the gas 0.56 eV (77%) too low, the 5 splittings on the surface 0.29 eV (31%) too low and the 3 recombinations 0.28 eV (22%) too high. In rev-vdW-DF2, 29 differences between them of over 0.2 eV (0.87 on average) were 58% off, and 86% had the right sign. So rev-vdW-DF2 missed our pass mark (0.2 eV and 25%, with differences under 50% off and 85% right in sign). RPBE met it. Trends between faces are barely tested. No measured case had a halogen, a precursor or a large ligand, or was on Mo or a silicide.", "That check is of clean faces. Among spectators only two values were checked, water's binding among O on Ru and CO's barrier to burning among O on Rh (with 0.44 of a layer, against the measured 0.5), and the mean absolute error was 0.18 eV (20% of the mean size) in rev-vdW-DF2, 0.33 (37%) in r²SCAN+rVV10, 0.18 (21%) in optB88-vdW and 0.27 (30%) in RPBE. These are too few for a pass.", "A lower arrangement may exist. A fragment that is no step's reactant has seldom had such a start.", "Of 161 random states and tops on covered faces, a search twice as long from another seed found one lower by over 0.1 eV for 29 (18%), by 1.12 eV at most, and only a higher one for 25. It found one for 1 of the 2 that had none.", "In 14 random cases with no spin in the narrower cells, VASP's r²SCAN+rVV10 gave the saddles' heights over their two ends within 0.008 eV of this program's on average (1.0% of their mean size), and 0.04 eV at worst."], "outcome": "The top is a saddle that was converged on DFT's forces, with a negative curvature along its mode. DFT relaxations from its two sides gave the structures before and after it. Those could stop at 0.05 eV/Å, so either may be a shelf and no true minimum.", "top_above_the_reactants_eV": {"covered": {"rev-vdW-DF2": 0.77, "r²SCAN+rVV10": 0.87, "optB88-vdW": 0.74, "RPBE": 0.9, "range": "0.16 eV, 20% of their mean size (0.13 eV without RPBE)"}}, "top_above_the_free_molecule_eV": {"covered": {"rev-vdW-DF2": -2.11, "r²SCAN+rVV10": -2.43, "optB88-vdW": -2.01, "RPBE": -1.41, "range": "1.02 eV, 51% of their mean size (0.42 eV without RPBE)", "signs": "agree"}}, "top_above_the_products_eV": {"covered": {"rev-vdW-DF2": 1.17, "r²SCAN+rVV10": 1.24, "optB88-vdW": 1.19, "RPBE": 0.99, "range": "0.25 eV, 22% of their mean size (0.07 eV without RPBE)"}}, "reaction_energy_eV": {"covered": {"r²SCAN+rVV10": -0.38, "optB88-vdW": -0.44, "RPBE": -0.08, "signs": "agree"}}, "rates": {"about": "By transition-state theory, at kT/h over the highest in free energy of the top and the two sides, with no tunnelling, diffusion or count of equivalent paths. Where two fragments meet, a constant is per site, and is to be multiplied by both coverages. The adsorbate's atoms vibrate harmonically on a rigid slab, with imaginary modes and those under 50 cm⁻¹ raised to that, which understates the entropy of what is loosely bound. They leave out the layer's own vibrations and the entropy of its arrangements.", "°C": [200, 300, 400], "forward": {"rev-vdW-DF2_zero_point_change_to_the_top_eV": -0.06, "rev-vdW-DF2_prefactor_over_the_top_at_300_°C_per_s": "6.3e+12", "log10_rate_constant_per_s": {"rev-vdW-DF2": [5.3, 6.6, 7.6], "r²SCAN+rVV10": [4.2, 5.7, 6.8], "optB88-vdW": [5.5, 6.8, 7.8], "RPBE": [3.8, 5.4, 6.6], "range": [1.7, 1.4, 1.2], "range_without_RPBE": [1.3, 1.1, 1.0]}}, "backward": {"rev-vdW-DF2_zero_point_change_to_the_top_eV": -0.01, "rev-vdW-DF2_prefactor_over_the_top_at_300_°C_per_s": "6.4e+12", "log10_rate_constant_per_s": {"rev-vdW-DF2": [0.4, 2.6, 4.1], "r²SCAN+rVV10": [-0.4, 1.9, 3.6], "optB88-vdW": [0.2, 2.4, 4.0], "RPBE": [2.3, 4.2, 5.5], "range": [2.7, 2.3, 1.9], "range_without_RPBE": [0.8, 0.7, 0.5]}}, "from_the_gas": {"about": "Of an ideal gas that is trapped at every collision, and then either leaves or takes this step, on 15 sites a nm².", "collisions_per_site_and_s_at_10_Pa": [12000.0, 11000.0, 10000.0], "log10_chance_per_collision": {"rev-vdW-DF2": [0.0, 0.0, 0.0], "r²SCAN+rVV10": [0.0, 0.0, 0.0], "optB88-vdW": [0.0, 0.0, 0.0], "RPBE": [0.0, 0.0, 0.0], "range": [0.0, 0.0, 0.0], "range_without_RPBE": [0.0, 0.0, 0.0]}}}, "in_rev-vdW-DF2": {"apart": {"SiH3CH3*": "Si to 4 Ta; H to 1 Ta (×3)", "CH3*": "C to 2 Ta", "SiH3*": "Si to 3 Ta; H to 1 Ta (×2)"}, "along_the_path": {"before": {"eV_against_the_top_on_the_structures_mesh": -0.2, "parting_C1–Si5_Å": 1.95, "bonded": "C to 1 Ta; H to 1 Ta (×3); Si to 4 Ta"}, "top": {"eV_against_the_top_on_the_structures_mesh": 0.0, "parting_C1–Si5_Å": 2.52, "bonded": "C to 1 Ta; Si to 4 Ta; H to 1 Ta (×2)"}, "after": {"eV_against_the_top_on_the_structures_mesh": -0.92, "parting_C1–Si5_Å": 3.82, "bonded": "C to 3 Ta; H to 1 Ta (×3); Si to 4 Ta"}}, "at_the_top": {"bonds_to_the_slab_Å": {"C1–Ta(l)": [2.24], "Si5–Ta(l)": [2.55, 2.55, 2.77, 2.98], "H6–Ta(l)": [1.89], "H8–Ta(l)": [1.89]}, "own_bonds_Å": {"C1–H2": 1.1, "C1–H3": 1.1, "C1–H4": 1.13, "Si5–H6": 1.74, "Si5–H7": 1.49, "Si5–H8": 1.74}, "bader_charge_e": -1.25, "bader_charges_e": {"C1": -0.51, "H2": 0.03, "H3": 0.02, "H4": -0.03, "Si5": 1.02, "H6": -0.57, "H7": -0.63, "H8": -0.57}, "work_function_eV": {"the_layer_alone": 4.36, "with_it": 4.27}, "wavenumbers_cm-1": "194i 102 138 163 207 307 348 407 485 490 585 645 689 951 1110 1142 1310 1368 1496 1520 2148 2659 2968 3033", "structure_Å": "C1 0.00 0.00 4.41; H2 -0.08 0.68 5.27; H3 0.69 -0.83 4.66; H4 -1.02 -0.46 4.31; Si5 1.62 1.75 3.61; H6 2.83 0.65 3.01; H7 2.13 1.61 5.01; H8 0.39 2.91 4.02; Ta(l) -0.36 0.39 2.24; Ta(l) 0.24 3.36 2.19; Ta(l) 2.26 1.03 1.25; Ta(l) 2.89 3.97 2.08"}}, "notes": ["The clean face's top is no saddle."], "doubts": ["Some of these results are doubtful; see the notes after them."], "notes_on_the_results": {"doubts": ["On PET-MAD 33 of 40 starts of SiH3CH3* broke up, so it may split as it lands. Its state is only the lowest that stayed whole.", "In rev-vdW-DF2 1 of 5 starts of SiH3* didn't stay as they were. The lowest of those became 3 H* + Si*, 2.56 eV below the given state, which may be short-lived."]}, "run_times": ["a search for a fragment's layers with the learned potential PET-MAD (117 atoms): 2,686 s on 16 vCPUs (AMD EPYC).", "anneals by molecular dynamics, and relaxations with a learned potential, and not DFT (114 atoms): 105 s on one shared H100.", "relaxations with a learned potential, and not DFT (114 atoms): 2 s on one shared H100.", "rev-vdW-DF2 relaxation of a slab in our DFT code, 5 runs (114 atoms): 230 to 528 s each on 16 vCPUs (AMD EPYC, Intel Xeon).", "rev-vdW-DF2 single point on a slab in our DFT code, with a search for lower electronic states, 2 runs (114 atoms): 65 to 702 s each on 16 vCPUs (AMD EPYC).", "a search for a fragment's poses with the learned potential PET-MAD (122 atoms): 665 s on 16 vCPUs (AMD EPYC).", "a search for a step's saddles with the learned potential PET-MAD (122 atoms): 3,680 s on 16 vCPUs (Intel Xeon).", "rev-vdW-DF2 search for a saddle and its ends in our DFT code, with the learned potential PET-MAD choosing the steps (122 atoms): 8,429 s on 16 vCPUs (AMD EPYC).", "a run of our DFT code that needed more memory, 2 runs (114 to 122 atoms): 266 to 873 s each on 16 vCPUs (AMD EPYC, Intel Xeon).", "rev-vdW-DF2 single point on a slab in our DFT code, with a search for lower electronic states, 2 runs (114 to 122 atoms): 350 to 629 s each on 32 vCPUs (AMD EPYC, Intel Xeon).", "r²SCAN+rVV10 single point on a slab in our DFT code, with a search for lower electronic states, 2 runs (114 to 122 atoms): 467 to 786 s each on 16 vCPUs (AMD EPYC, Intel Xeon).", "optB88-vdW single point on a slab in our DFT code, with a search for lower electronic states, 2 runs (114 to 122 atoms): 176 to 466 s each on 16 vCPUs (AMD EPYC, Intel Xeon).", "RPBE single point on a slab in our DFT code, with a search for lower electronic states, 2 runs (114 to 122 atoms): 189 to 457 s each on 16 vCPUs (AMD EPYC, Intel Xeon).", "rev-vdW-DF2 force constants of an adsorbate by finite differences in our DFT code, 2 runs (122 atoms): 1,313 to 1,497 s each on 16 vCPUs (Intel Xeon)."]}